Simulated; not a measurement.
{"formula": "LaYCu2O2Te2", "space_group": "P4mm", "property": "Pockels effect", "method": {"name": "r²SCAN perturbation theory for χ⁽²⁾, the Raman tensors, the Born charges and the vibrations at Γ, in a clamped cell at 0 K and at low optical frequency", "program": "The DFT code, with our own scripts for combining those by Veithen, Gonze and Ghosez's formula", "known_error": "In our tests on three crystals whose gaps in r²SCAN are under 1.5 eV, CdSe's r was 0.9 times the measured one, GaAs's 1.4 times, and CuCl's had the wrong sign."}, "notes": ["r is in Voigt's notation, with x, y and z along a, b and c. Symmetry gives the entries that aren't listed, and all change sign in the inverted crystal.", "Each largest value is over all polarisations of the light and directions of the field. The field's sense, which isn't given, is the one that makes r positive, and its parts' signs follow that.", "A field E changes the refractive index n by −n³rE/2.", "Copper's filled 3d levels lie too high in r²SCAN, which often makes the gap far too narrow, so the electrons' response may be several times too large.", "The values leave out spin–orbit coupling.", "The remaining notes are on the crystal's structure and ground state.", "r²SCAN puts Cu's and Ag's filled d levels too high, so such a compound's gap is typically 0.6 to 1.1 eV too narrow, and can close.", "With spin–orbit coupling a gap in r²SCAN is usually too narrow, so it needn't be nearer the real one than the gap without."], "caution": "The crystal's structure or ground state is in some doubt; see the notes after the results.", "structure": {"cell": {"a": 4.079, "c": 9.401}, "sites": [["La", "1a", 0, 0, 0], ["Y", "1b", 0.5, 0.5, 0.24], ["Cu", "2c", 0.5, 0, 0.6211], ["O", "2c", 0.5, 0, 0.1323], ["Te", "1a", 0, 0, 0.4416], ["Te", "1b", 0.5, 0.5, 0.7997]], "relaxed_in": "r²SCAN", "starting_structure": "a calculated one from the Open Quantum Materials Database"}, "values": {"largest_r_pm_per_V": 1.48, "largest_n3r_pm_per_V": 36.4, "largest_n3r_over_the_permittivity_along_the_field_pm_per_V": 2.13, "of_the_largest_r": {"light_polarised": "at θ = 90° from z, at any φ", "field": "along c", "electrons_part_pm_per_V": 0.34, "ions_part_pm_per_V": 1.14, "clamped_permittivity_along_the_field": 17.1, "vibrations_that_give_most": [{"frequency_cm-1": 85, "part_pm_per_V": 0.61, "kinetic_energy": "33% on La, 22% on Y, 21% on Te and 20% on Cu"}, {"frequency_cm-1": 425, "part_pm_per_V": 0.58, "kinetic_energy": "90% on O"}]}, "r_pm_per_V": {"r13": 1.48, "r33": -0.72, "r51": -0.31}, "electrons_parts_pm_per_V": {"r13": 0.34, "r33": -0.39, "r51": 0.4}, "ions_parts_pm_per_V": {"r13": 1.14, "r33": -0.33, "r51": -0.71}, "refractive_indices_for_light_polarised": {"across c": 2.909, "along c": 2.699}}, "ground_state": {"method": "r²SCAN", "program": "dft", "energy_above_hull_meV_per_atom": 38, "magnetic_order": "none"}, "notes_on_the_results": {"notes": ["The electrons' response keeps r²SCAN's own gap, which is about 1.5 eV on its k-mesh, though a mesh can miss the band edges. The cell is clamped, as above its acoustic resonances, so the part that a piezoelectric strain adds is left out.", "The product n³r is largest for about the same light and field as r.", "The ratio of n³r to the clamped permittivity along the field is largest for about the same light and field as r.", "The remaining notes are on the crystal's structure and ground state.", "In a separate calculation of its elastic constants at 0 K, a strain lowered the structure's energy, so it came out mechanically unstable. These values are for it undistorted."]}, "run_times": {"this_property": ["r²SCAN DFPT Raman tensors and χ⁽²⁾ with their ground state (8 atoms, 108 k-points, 324-point k-mesh for the density and further k-points of its own for the field's response): 4.7 min on 16 vCPUs (AMD EPYC).", "r²SCAN DFPT Γ-point phonons, permittivity and Born charges with their ground state (8 atoms, 100 k-points, further k-points of its own for the field's response): 36 s on 16 vCPUs (AMD EPYC).", "Together these used 84 vCPU-minutes."]}}